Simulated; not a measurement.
{"title": "A matched pair for the selective deposition of Mo: Mo(PhEt)₂, with no inhibitor, on Mo(110) and on SiOCH", "precursor": "Mo(PhEt)₂ [bis(ethylbenzene)molybdenum]", "co-reactant": "H₂ [hydrogen]", "series": ["Selective deposition: each precursor, with no inhibitor, on two surfaces. The first is bare Mo(110), and the second is methylated amorphous SiO₂ (a model of SiOCH), with 2.8 Si–CH₃ and 1.4 OH per nm²", "Selective deposition: Mo(PhEt)₂ [bis(ethylbenzene)molybdenum], with no inhibitor, on two surfaces. The first is bare Mo(110), and the second is each member in turn"], "method": "Plane-wave PAW DFT, on periodic slabs. Learned potentials quenched any glass and proposed the poses and paths, and r²SCAN+rVV10 refined the lowest, so it gives the structures, bond lengths and charges. The other functionals' energies are single points on those structures, with hybrids only where the slab has a gap. A lower pose or path may exist, and only a few sorts of first reaction were searched.", "known_errors": "Such calculations failed our test of whether they predict a measured selectivity. A kinetic rule, which we fixed beforehand, turned their energies into a call of growth on one surface, on the other, or with no selectivity. It was right for 22 of 50 published cases (44%), where always saying “no selectivity” is right for 25. Of the 25 selective cases it got 6 and had 3 backwards, and it called 9 of the other 25 selective. Where all the functionals agreed it was right for 19 of 38. On 24 further cases it got 11, as does that same guess. This tests the slabs, the energies and that rule together, and says nothing of any one energy's accuracy. The simpler comparisons of rates that are given here weren't tested themselves, and neither they nor the methods' agreement should be read as a forecast of whether or where a film grows. Each surface is one small, ideal patch, which is taken to stay as it is. A rate is that of the most reactive site that was found, however scarce, so a face with few such sites can seem as reactive as one with many. Steps, grain boundaries, dirt, later reactions, the precursor's decomposition in the gas and the growth of nuclei are left out, so a ratio of first steps' rates isn't a film's selectivity. This method's transition states missed our check against measurements: r²SCAN+rVV10 put 18 of 19, mostly of small molecules on silicon and metals, lower against the gas than experiments do, and was off by 0.38 eV on average (76% of their mean size, or 3.7 decades in a rate at 250 °C), and rev-vdW-DF2 by 0.30 eV (59%). A second check judged r²SCAN+rVV10's mean errors by pass marks that we fixed beforehand. Its measurements are mostly of small molecules, and its desorptions mostly of weakly bound ones, near 200 K. The 55 free-energy barriers to desorption from metals were 22% off, mostly too high, which passes, but is no better than guessing one value for all (rev-vdW-DF2 was 30% off, mostly too low, and misses). Without Au and Ag r²SCAN+rVV10's error is 32%, which would miss. The 31 on bare oxides and graphite were 18% off, which passes (rev-vdW-DF2 was 29% off, and misses). The 20 prefactors of desorption were 1.5 decades off, mostly too high, which only just passes, but is no better than guessing one value for all. The 16 free-energy barriers to a first reaction on metals were 26% off, mostly too low, which misses (rev-vdW-DF2 was 26% off, mostly too low, and misses). The 14 free-energy barriers to a layer's decomposition on metals were 51% off, mostly too high, which misses, and is no better than guessing one value for all (rev-vdW-DF2 was 50% off, and misses). The worst was four times too high, in a perfect layer that left its fragments no free site, and 3 more layers gave no value. The 10 chances that a precursor reacts at a collision were 4.2 decades off, too high in 8, which misses, and is no better than guessing one value for all (rev-vdW-DF2 was 4.0 decades off, too high in 8, and misses). About half of those references are our estimates from the dose that saturates a face, whereas the calculation is for its best site. The 12 chances that H₂ or CH₄ reacts at a collision with a metal were 1.6 decades off, too high in 12, which passes (rev-vdW-DF2 was 1.0 decades off, too high in 10, and passes). The 43 full layers' densities were 27% off, which misses. On metals the outcome was right for 42 of 43 molecules that react on heating, and 18 of 27 that leave whole, which misses. Another 5 of its slowest cases hadn't ended. No rate was checked for a precursor of Mo, Ru or Hf, on a native oxide, or for any precursor on a layer. The SiOCH slab may not be in its lowest form. ", "definitions": "Energies are electronic ones, in eV, with no zero-point term. A binding energy, a top and a reaction energy count from the surface and the molecule apart, and are negative where they lie lower. A reaction's top is its highest saddle, or what stands in for one, and its products may lie higher still. Its barrier is that top above the whole molecule's bound state, as it's given. No barrier was searched between that state and the gas or a path's start, so the desorption barrier is taken as the binding's size. A reaction's values are those of the site where its path was followed, and its product may lie lower at another. A table of the fastest reaction's rates takes each method's own fastest at each temperature. A star marks what is bound to the surface, and ·H a molecule or ligand that has taken up a hydrogen.", "rates": {"about": "Rates are by transition-state theory, from each named method's energies on r²SCAN+rVV10's structures, with a value for each temperature. The spread is the range of the methods' logarithms. rev-vdW-DF2 and optB88-vdW are close kin, so their agreement shows little. Gases are ideal, with their translation, rigid rotation, symmetry number and spin. Calculated vibrations are r²SCAN+rVV10's harmonic ones, of the whole molecule and of the surface's light atoms that it engages. A small imaginary one counts as real, and any under 50 cm⁻¹ is raised to that. Estimated vibrations come from a rule of ours, which turns a gas's rigid motions into soft vibrations and is fitted to calculated ones, so their prefactors are only typical ones. On 919 calculated states, most of them outside that fit, it misses the free energy's thermal part by 12% on average (about 13-fold in a rate at 280 °C), and by far more with bulky ligands, so it's shifted to match a like calculated state where there is one. Where H₂ meets a precursor's fragment, the estimate for a top or an added product is instead the median of the like calculated ones, which misses those by 7% on average. Every site is taken to cover 0.2 nm², to match the calculated one, to ignore its neighbours and to trap each molecule that strikes it while it's empty. Desorption follows from that by detailed balance. “At once” marks a constant over kT/h, about 10¹³ s⁻¹, where this theory fails and no spread is given. A reaction's rate is how fast an unreacted site is converted for good, if that were its only reaction. A product can fall back until its by-product leaves, or until a further step uses it up, which is assumed to take a second. Only the time that a site spends unreacted is counted, so a rate can exceed that step's. An H atom that splits off an arriving molecule on a metal is assumed not to return. The rate includes the wait for a molecule, so it can't exceed the collisions, and methods that all reach that limit may still differ on the barrier. Tunnelling, other conformers and a weakly bound molecule's free gliding are left out, so the spread isn't the whole error. These are single steps on an ideal face, and not rates of growth.", "celsius": [150, 250, 350], "pressures_Pa": {"precursor": 10, "co-reactant": 100}}, "surfaces": {"Mo(110)": {"is": "bare Mo(110)", "work_function_eV": {"r²SCAN+rVV10": 4.74}}, "SiOCH": {"is": "methylated amorphous SiO₂ (a model of SiOCH), with 2.8 Si–CH₃ and 1.4 OH per nm²", "note": "This is one patch of 1.5 nm² of one glass, whose sites differ from each other and from other patches'. It has strained small rings, and hollows about 5 Å deep. Its methyls are all on top, where a real low-k film also has them inside, and often pores.", "slab's_band_edges_from_the_vacuum_eV": {"r²SCAN+rVV10": {"highest_filled": -7.73, "lowest_empty": -1.43}, "HSE06-D3(BJ)": {"highest_filled": -8.57, "lowest_empty": -1.24}}}}, "precursor_on_the_clean_surfaces": {"SiOCH": {"cell": "1.45 nm², 109 atoms before the gas, 1×1 k-points and 540 eV", "whole_molecule": {"held_by": "no bond or hydrogen bond, going by distances", "shortest_distances_Å": {"its Mo to the face's H": 2.75}, "bader_charge_of_the_bound_molecule_e": 0.06, "binding_energy_eV": {"r²SCAN+rVV10": -0.9, "rev-vdW-DF2": -0.8, "optB88-vdW": -1.1, "HSE06-D3(BJ)": -1.0, "ωB97M-V": -0.99, "spread": "0.30 eV (33%)"}, "vibrations": "calculated", "desorption": {"log10_prefactor_per_second_at_250_C": 18.3, "log10_rate_constant_per_second": {"r²SCAN+rVV10": [9.1, 10.9, 12.1], "rev-vdW-DF2": [10.3, 11.8, 12.8], "optB88-vdW": [6.7, 8.9, 10.4], "HSE06-D3(BJ)": [8.0, 10.0, 11.3], "ωB97M-V": [8.0, 10.0, 11.3], "spread": [3.6, 2.9, 2.4]}}}, "fastest_reaction_by_r²SCAN+rVV10_at_250_C": {"equation": "O–H* + Mo(PhEt)₂ → O–Mo(PhEt)(PhEt·H)*", "doubts": ["Some of these results are doubtful; see the notes after them."], "sort": "addition of the face's O–H to its PhEt ligand and its Mo", "lengths_at_its_top_Å": {"O–H, parting": 0.97, "H–C, forming": 2.2, "Mo–O, forming": 2.78}, "bader_charge_of_the_gas's_atoms_at_its_end_e": 0.73, "reaction_energy_eV": {"r²SCAN+rVV10": -0.58, "optB88-vdW": -0.89, "HSE06-D3(BJ)": -0.5, "ωB97M-V": -0.58}, "vibrations": "calculated", "log10_prefactor_per_second_at_250_C": 12.9, "notes_on_the_results": {"doubts": ["By r²SCAN+rVV10 at 250 °C its product mostly falls back, so its rate rests on the assumed further step, and would be higher if that is quicker.", "Its saddle is very loose, or another motion's."]}}, "other_reactions": [{"equation": "Mo(PhEt)₂ → Mo(PhEt)* + PhEt", "doubts": ["Its top is the highest structure on the lowest way through all that DFT's search calculated, and may be no true saddle."], "r²SCAN+rVV10": {"reaction_energy_with_the_by_product_in_the_gas_eV": 2.22}}]}}, "co_reactant_on_the_clean_surface": {"Mo(110)": {"cell": "1.12 nm², 64 atoms before the gas, 3×3 k-points and 510 eV", "whole_molecule": {"held_by": "2 bonds between its H and the face's Mo", "shortest_distances_Å": {"its H to the face's Mo": 1.88}, "its_most_stretched_bond": "H–H, by 17%", "bader_charge_of_the_bound_molecule_e": -0.17, "binding_energy_eV": {"r²SCAN+rVV10": -0.5, "rev-vdW-DF2": -0.4, "optB88-vdW": -0.35, "spread": "0.15 eV (30%)"}, "vibrations": "calculated", "desorption": {"log10_prefactor_per_second_at_250_C": 14.5, "log10_rate_constant_per_second": {"r²SCAN+rVV10": [9.2, 10.2, 10.9], "rev-vdW-DF2": [10.3, 11.1, 11.7], "optB88-vdW": [10.9, 11.6, 12.1], "spread": [1.7, 1.4, 1.2]}}}, "fastest_reaction_by_r²SCAN+rVV10_at_250_C": {"equation": "H₂ → H* + H*", "sort": "scission of its H–H bond", "lengths_at_its_top_Å": {"H–H, parting": 1.06}, "bader_charge_of_the_gas's_atoms_at_its_end_e": -0.98, "barrier_eV": {"r²SCAN+rVV10": 0.05, "rev-vdW-DF2": 0.07, "optB88-vdW": 0.08, "spread": "0.03 eV"}, "top_eV": {"r²SCAN+rVV10": -0.45, "rev-vdW-DF2": -0.34, "optB88-vdW": -0.27, "spread": "0.18 eV (40%)"}, "reaction_energy_eV": {"r²SCAN+rVV10": -1.62, "rev-vdW-DF2": -1.41, "optB88-vdW": -1.33, "spread": "0.29 eV (18%)"}, "vibrations": "calculated"}, "log10_rate_of_the_fastest_reaction_per_site_per_second": {"r²SCAN+rVV10": [6.3, 6.2, 6.2], "rev-vdW-DF2": [6.3, 6.2, 6.1], "optB88-vdW": [6.2, 6.2, 6.1], "spread": [0.1, 0.0, 0.1]}}}, "co_reactant_on_what_the_precursor_leaves_at_250_C": {"SiOCH": {"the_fragment": "It's the product of O–H* + Mo(PhEt)₂ → O–Mo(PhEt)(PhEt·H)*. The fragment is taken as given. By r²SCAN+rVV10 at 250 °C and 10 Pa it forms at 10^-7.6 s⁻¹ for each site, and falls back at 10^3.4 s⁻¹. That first reaction has doubts of its own. ·H₂ marks a ligand that has taken up two hydrogens. An atom that is called the face's may be the fragment's.", "cell": "1.45 nm², 146 atoms before the gas, 1×1 k-points and 540 eV", "whole_molecule": {"held_by": "no bond or hydrogen bond, going by distances", "shortest_distances_Å": {"its H to the face's H": 2.38}, "bader_charge_of_the_bound_molecule_e": -0.01, "binding_energy_eV": {"r²SCAN+rVV10": -0.08, "rev-vdW-DF2": -0.08, "optB88-vdW": -0.1, "HSE06-D3(BJ)": -0.09, "ωB97M-V": -0.09, "spread": "0.02 eV"}, "vibrations": "calculated", "desorption": {"log10_rate_constant_per_second": {"r²SCAN+rVV10": ["at once", "at once", 13.0], "rev-vdW-DF2": ["at once", "at once", 13.0], "optB88-vdW": [12.8, 12.8, 12.8], "HSE06-D3(BJ)": [12.9, 12.9, 12.9], "ωB97M-V": [12.9, 12.9, 12.9], "spread": [null, null, 0.2]}}}, "fastest_reaction_by_r²SCAN+rVV10_at_250_C": {"equation": "Mo(PhEt)(PhEt·H)* + H₂ → MoH(PhEt)* + PhEt·H₂", "sort": "transfer of its hydrogen to the fragment's PhEt·H", "lengths_at_its_top_Å": {"H–H, parting": 1.0, "H–C, forming": 1.51, "Mo–H, forming": 1.78}, "barrier_eV": {"r²SCAN+rVV10": 0.89, "rev-vdW-DF2": 0.92, "optB88-vdW": 0.98, "HSE06-D3(BJ)": 0.96, "ωB97M-V": 1.22, "spread": "0.33 eV (37%)"}, "top_eV": {"r²SCAN+rVV10": 0.82, "rev-vdW-DF2": 0.84, "optB88-vdW": 0.88, "HSE06-D3(BJ)": 0.87, "ωB97M-V": 1.13, "spread": "0.31 eV (38%)"}, "reaction_energy_with_the_by_product_in_the_gas_eV": {"r²SCAN+rVV10": 1.13, "rev-vdW-DF2": 1.1, "optB88-vdW": 1.22, "HSE06-D3(BJ)": 0.99, "ωB97M-V": 1.07, "spread": "0.23 eV (20%)"}, "desorption_barrier_of_the_by_product_eV": {"r²SCAN+rVV10": 0.57, "rev-vdW-DF2": 0.49, "optB88-vdW": 0.63, "HSE06-D3(BJ)": 0.46, "ωB97M-V": 0.33, "spread": "0.30 eV (53%)"}, "vibrations": "calculated", "log10_prefactor_per_second_at_250_C": 10.3}, "log10_rate_of_the_fastest_reaction_per_site_per_second": {"r²SCAN+rVV10": [-6.8, -4.8, -3.5], "rev-vdW-DF2": [-7.1, -5.1, -3.7], "optB88-vdW": [-7.5, -5.4, -4.0], "HSE06-D3(BJ)": [-7.0, -4.8, -3.4], "ωB97M-V": [-10.5, -7.8, -6.0], "spread": [3.7, 3.0, 2.6]}, "other_reactions": [{"equation": "Mo(PhEt)(PhEt·H)* + H₂ → MoH(PhEt)(PhEt·H)* + H*, with that H on an atom that held the fragment, and then MoC₁₆H₂₂ leaves to the gas", "doubts": ["Some of these results are doubtful; see the notes after them."], "r²SCAN+rVV10": {"top_eV": 1.03, "reaction_energy_with_the_by_product_in_the_gas_eV": 0.74}, "notes_on_the_results": {"doubts": ["Its by-product was taken away and the rest relaxed. A short scan of any bond that held it met nothing harder than the reaction itself, but no saddle was searched for, so the rate is an upper limit."]}}, {"equation": "Mo(PhEt)(PhEt·H)* + H₂ → Mo(PhEt·H)(H₂)* + PhEt, with the co-reactant's H–H bond parted", "doubts": ["Its top is the highest structure on the lowest way through all that DFT's search calculated, and may be no true saddle.", "Some of these results are doubtful; see the notes after them."], "r²SCAN+rVV10": {"top_eV": 1.04, "reaction_energy_with_the_by_product_in_the_gas_eV": 0.56}, "notes_on_the_results": {"doubts": ["The total spin changes on its way, and that crossing wasn't calculated."]}}]}}, "comparison": {"about": "These are calculated steps on ideal slabs, and no forecast of whether or where a film grows, even where the methods agree. A rule that we built on such steps called 22 of 50 published cases of selective deposition rightly (44%), where always saying “no selectivity” gets 25. What follows comes from the same states as the rates above. The precursor's uptake is how often an empty site gains it for at least a second. Where the bound molecule stays that long, every collision is assumed to count, less any that a calculated saddle before that state turns back. Otherwise it's the collisions times the chance of its likeliest reaction that leaves its central atom there. It has a range where a product can fall back or carry that atom off, or where the whole molecule, if it ignored its neighbours, would fill most sites but leaves within a second, as the further step that uses that state up takes a second or no time. Where r²SCAN+rVV10 has a by-product leave within that second, its calculated exit is the further step, and gives no range.", "log10_of_the_precursor's_uptake_on_Mo(110)_over_that_on_SiOCH": {"r²SCAN+rVV10": [14.1, "11.7 to 15.1", "10.6 to 15.8"], "rev-vdW-DF2": ["13.7 to 15.3", "12.1 to 16.1", "11.0 to 16.6"], "optB88-vdW": [10.4, "8.7 to 12.1", "8.1 to 13.2"], "spread": [4.9, 4.0, 3.4]}, "at_250_C": "By r²SCAN+rVV10, on Mo(110) the precursor binds by 4.0 eV and stays, and is assumed to be taken up at every collision, which is an upper limit, as any barrier on its way in is left out. On Mo(110) its bound state already has a bond far longer than in the gas, and so is partly reacted. On SiOCH the precursor is taken up by reacting (O–H* + Mo(PhEt)₂ → O–Mo(PhEt)(PhEt·H)*), at under 10^-10 s⁻¹, or at about 10^-8 s⁻¹ if that product, which can fall back, is used up at once. On SiOCH that reaction may have an easier way than the one that is given, so the rate may be too low. Its calculated uptake is at least tenfold faster on Mo(110) by all 3 methods."}, "run_times": {"about": "Measured hours of all the calculations that this pair draws on, most of which other records share. A card is a GPU.", "programs": ["dft", "dft", "PET-MAD-S 1.6.0", "dft-python", "simple-dftd3 1.7"], "r²SCAN+rVV10": {"core_hours": 1631.25}, "rev-vdW-DF2": {"core_hours": 50.93}, "optB88-vdW": {"core_hours": 49.49}, "HSE06-D3(BJ)": {"core_hours": 80.78, "card_hours": 0.01}, "ωB97M-V": {"core_hours": 275.09, "card_hours": 0.01}, "searches, and other runs": {"core_hours": 319.11, "card_hours": 0.21}}}